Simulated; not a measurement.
{"formula": "Sr3Pd4Zn4", "space_group": "Immm", "property": "electric field gradients and quadrupole couplings", "method": {"name": "r²SCAN", "program": "our DFT code", "known_error": "In our tests on 74 crystals, 83 quadrupole couplings of various elements lay typically 10% from the measured ones, and within 25% four times in five, though small ones can be far off."}, "notes": ["The gradients are for atoms at rest. Vzz is the tensor's principal value of largest size. A coupling is the size of eQVzz/h, for the isotope's tabulated quadrupole moment Q (Stone, IAEA, INDC(NDS)-0833, 2021). A site's number counts its element's sites in the structure's order."], "caution": "Some of these results are doubtful; see the notes after them.", "values": {"sites": {"Sr1": {"Vzz_1e21_V_per_m2": 2.95, "asymmetry": 0.98, "isotope": "87Sr", "quadrupole_coupling_size_MHz": 21.8, "highest_NQR_line_MHz": 3.33}, "Sr2": {"Vzz_1e21_V_per_m2": -2.41, "asymmetry": 0.1, "isotope": "87Sr", "quadrupole_coupling_size_MHz": 17.8, "highest_NQR_line_MHz": 2.97}, "Pd1": {"Vzz_1e21_V_per_m2": 5.01, "asymmetry": 0.48, "isotope": "105Pd", "quadrupole_coupling_size_MHz": 79.9, "highest_NQR_line_MHz": 23.0}, "Pd2": {"Vzz_1e21_V_per_m2": -2.78, "asymmetry": 0.23, "isotope": "105Pd", "quadrupole_coupling_size_MHz": 44.3, "highest_NQR_line_MHz": 13.2}, "Zn1": {"Vzz_1e21_V_per_m2": 0.88, "asymmetry": 0.0, "Vzz_axis": "along c", "isotope": "67Zn", "quadrupole_coupling_size_MHz": 2.6, "highest_NQR_line_MHz": 0.779}, "Zn2": {"Vzz_1e21_V_per_m2": 8.25, "asymmetry": 0.05, "Vzz_axis": "along a", "isotope": "67Zn", "quadrupole_coupling_size_MHz": 24.3, "highest_NQR_line_MHz": 7.29}}}, "structure": {"cell": {"a": 4.33, "b": 4.346, "c": 25.871}, "sites": [["Sr", "2a", 0, 0, 0], ["Sr", "4j", 0.5, 0, 0.3518], ["Pd", "4i", 0, 0, 0.4479], ["Pd", "4j", 0.5, 0, 0.198], ["Zn", "4i", 0, 0, 0.25], ["Zn", "4j", 0.5, 0, 0.1002]], "relaxed_in": "r²SCAN", "starting_structure": "a calculated one from the Alexandria database"}, "ground_state": {"method": "r²SCAN", "program": "our DFT code", "energy_above_hull_meV_per_atom": 25, "magnetic_order": "none"}, "notes_on_the_results": {"notes": ["At Zn1, a coarser mesh of k-points changes the gradient by 7%.", "The gradient at Pd1 and Pd2 is what is left of large parts that cancel. In our repeats of gradients over 0.3 × 10²¹ V/m² that passed our other checks, our DFT code's and VASP's sizes differed by over a quarter at 3 of 36 sites of Pd and 12 of 55 of Pt.", "At Sr1, Sr2, Pd1 and Pd2, a coarser mesh of k-points may change the gradient by up to a quarter, or by 0.04 × 10²¹ V/m² where it is small.", "Where the asymmetry is near 1, Vzz's sign and axis say little."]}, "run_times": {"this_property": ["Our DFT code, r²SCAN single point with electric field gradients, 2 runs (11 atoms): 11 s (400 k-points) and 23 s (768 k-points) on 16 vCPUs (AMD EPYC)."]}}